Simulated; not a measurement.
{"formula": "RbKF6", "space_group": "C2/m", "property": "refractive index and optical absorption", "method": {"name": "r²SCAN by independent particles, moved to HSE06's gap, without excitons, local fields, phonons or spin–orbit coupling", "program": "dft", "known_error": "We have no test on magnets, and in our tests on 54 other crystals with direct gaps over 1.2 eV, it missed the refractive index measured below the gap by 3% on average."}, "notes": ["The onsets share the error of HSE06's gap. We have no test on such magnets, and in our tests on 44 magnetic insulators of 3d metals HSE06 missed the measured gap by 0.7 eV on average.", "Coordinates of k are in the reciprocal axes of the conventional cell.", "The remaining notes are on the crystal's structure and ground state.", "Where the moments lie on non-metals, the gap in r²SCAN can be far narrower than a hybrid functional's.", "r²SCAN can choose the wrong magnetic order, or give one to a crystal that really has none."], "caution": "Some of these results are doubtful; see the notes after them.", "structure": {"cell": {"a": 7.451, "b": 5.644, "c": 7.472, "beta": 88.65}, "sites": [["Rb", "2a", 0, 0, 0], ["K", "2d", 0, 0.5, 0.5], ["F", "4i", 0.2498, 0, 0.2621], ["F", "8j", 0.2557, 0.1617, 0.7403]], "relaxed_in": "r²SCAN", "starting_structure": "a calculated one from the Alexandria database"}, "values": {"refractive_index_at_long_wavelengths": 1.96, "electronic_permittivity": 4.76, "refractive_index_at_589_nm": 2.32, "refractive_index_at_589_nm_by_polarisation": {"at 42° from c": 1.29, "at 44° from a": 1.29, "along b": 4.39}, "birefringence_at_long_wavelengths": 2.021, "birefringence_at_589_nm": 3.097, "abbe_number": 2.0, "onset_of_direct_absorption_at_1_per_μm_eV": 2.77, "onset_above_band_gap_eV": 0.0, "onset_of_direct_absorption_at_10_per_μm_eV": 2.77, "direct_absorption_at_589_nm_per_μm": 0, "efficiency_of_an_ideal_solar_cell_0.5_μm_thick_by_direct_absorption_percent": 7.6}, "ground_state": {"method": "r²SCAN", "program": "dft", "energy_above_hull_meV_per_atom": 75, "magnetic_order": "ferrimagnetic", "kind_of_order_is_decided_in_this_method": false}, "notes_on_the_results": {"notes": ["Every transition is moved up by 1.70 eV, which makes the least direct gap 2.77 eV, as in HSE06. That is also its band gap.", "The transition across r²SCAN's least direct gap, at the zone-boundary point k = (0.5, 0.5, 0.5), is allowed: its Kane energy 2|p|²/m is 3.76 eV, as a mean over polarisations. Several states lie at each end, and the Kane energy is summed over those at one end.", "Some polarisation reaches 1 per μm at 2.77 eV, and each has done so by 11.37 eV. But they don't all reach it at once until 11.57 eV.", "Up to 10 eV, the mean ε₂, smoothed by 0.1 eV, has peaks of 24 at 2.8 eV and 13 at 3.6 eV.", "The mean indices, the absorption, its onsets and the efficiency are from n and k averaged over the three principal polarisations, whose permittivities are the eigenvalues of the complex tensor. The electronic permittivity is the mean of those eigenvalues in the static limit, and so needn't be the mean index squared.", "Sunlight (AM1.5G) offers 3.4 mA/cm² above the band gap of 2.77 eV, of which a film 500 nm thick on a mirror, with no reflection at its front, absorbs 3.4. With only the radiative loss of a perfect absorber with that gap, a film's efficiency would be 7.6%. That is as uncertain as the absorption near the edge.", "At photon energies where a polarisation has a negative ε₁ and an ε₂ under 0.05, it reflects light and hardly absorbs it, so its k counts as zero in the absorption, the onsets and the efficiency.", "The shift exceeds the gap that it corrects, so the strength of the absorption near the edge is uncertain. Where that absorption is strong, the index is uncertain too, even at long wavelengths. In a magnet one shift for all transitions is crude, and those within an ion's own shell, which colour many such crystals, are missing.", "The remaining notes are on the crystal's structure and ground state.", "The magnetic order is undecided, since the lowest states are too close to rank with confidence."]}, "run_times": {"this_property": ["HSE06 single point with band energies (8 atoms, 48 k-points, bands at 1 k-point, spin-polarised): 15 s on 16 vCPUs (Intel Xeon).", "r²SCAN single point with independent-particle optics (8 atoms, 256 k-points, 61 bands, k·p interpolation between the k-points, spin-polarised): 36 s on 16 vCPUs (Intel Xeon).", "r²SCAN single point with independent-particle optics (8 atoms, 256 k-points, 1 k-point for the optics, 12 empty bands, spin-polarised): 14 s on 16 vCPUs (AMD EPYC).", "Together these used 17 vCPU-minutes."]}}